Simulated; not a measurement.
{"formula": "C26H18Cl2N2Pd", "space_group": "P-1", "property": "effective masses", "method": {"name": "r²SCAN+rVV10 without spin–orbit coupling or phonons, as the bare bands' conductivity masses, averaged over each edge's carriers at 300 K", "program": "The DFT code and BoltzTraP2 26.3.1", "known_error": "We have no test on crystals of molecules or on the edges of a gap that may lie between d levels, whose masses depend strongly on the functional, and whose real carriers often hop as small polarons."}, "notes": ["A carrier's mass is the harmonic mean over directions.", "The distance to the next band is the least at one k-point, among the states within 0.1 eV of the edge.", "Coordinates of k are in the reciprocal axes of the conventional cell."], "caution": "The crystal's structure or ground state is in some doubt; see the notes after the results.", "structure": {"cell": {"a": 8.034, "b": 8.832, "c": 8.964, "alpha": 66.47, "beta": 75.54, "gamma": 67.21}, "sites": [["N", "2i", 0.1019, 0.7574, 0.9765], ["H", "2i", 0.0488, 0.3175, 0.5233], ["H", "2i", 0.1293, 0.0062, 0.2308], ["H", "2i", 0.1627, 0.4299, 0.667], ["H", "2i", 0.1968, 0.0419, 0.4667], ["H", "2i", 0.1917, 0.7664, 0.2344], ["H", "2i", 0.3196, 0.3076, 0.9099], ["H", "2i", 0.3968, 0.5235, 0.4254], ["H", "2i", 0.4564, 0.7665, 0.6134], ["H", "2i", 0.48, 0.1914, 0.1534], ["Pd", "1a", 0, 0, 0], ["C", "2i", 0.0163, 0.3068, 0.4185], ["C", "2i", 0.0619, 0.7352, 0.85], ["C", "2i", 0.0632, 0.1273, 0.256], ["C", "2i", 0.101, 0.5557, 0.6843], ["C", "2i", 0.1007, 0.1481, 0.3861], ["C", "2i", 0.1428, 0.5717, 0.821], ["C", "2i", 0.216, 0.6221, 0.0811], ["C", "2i", 0.2598, 0.4329, 0.9286], ["C", "2i", 0.2564, 0.6418, 0.2157], ["C", "2i", 0.2983, 0.4546, 0.0601], ["C", "2i", 0.3707, 0.5047, 0.3223], ["C", "2i", 0.4172, 0.3163, 0.1724], ["C", "2i", 0.4528, 0.3401, 0.3012], ["Cl", "2i", 0.227, 0.0819, 0.8026]], "relaxed_in": "r²SCAN+rVV10", "starting_structure": "a measured one from the Crystallography Open Database"}, "values": {"electron_mass_mₑ": 2.8, "electron_masses_by_direction_mₑ": {"at 8° from a": 1.6, "at 24° from b": 2.8, "at 13° from the normal to the ab plane": 8.3}, "electron_density_of_states_mass_mₑ": 2.8, "effective_density_of_conduction_states_at_300_K_per_cm3": 1.2e+20, "conduction_bottom_at": "zone-boundary point k = (0.5, 0, 0)", "distance_to_the_next_conduction_band_eV": 0.3, "hole_mass_mₑ": 2.7, "hole_masses_by_direction_mₑ": {"at 17° from c": 1.4, "at 20° from the normal to the ac plane": 3.2, "at 20° from a": 10}, "hole_density_of_states_mass_mₑ": 2.9, "effective_density_of_valence_states_at_300_K_per_cm3": 1.3e+20, "valence_top_at": "zone-boundary point k = (0.5, 0, 0.5)", "distance_to_the_next_valence_band_eV": 0.1}, "ground_state": {"method": "r²SCAN+rVV10", "program": "dft", "energy_above_hull_meV_per_atom": 202, "magnetic_order": "none"}, "notes_on_the_results": {"notes": ["The remaining notes are on the crystal's structure and ground state.", "In our tests on crystals of molecules, so narrow a gap in r²SCAN+rVV10 was typically 25 to 40% narrower than HSE06's."]}, "run_times": {"this_property": ["r²SCAN+rVV10 single point with band energies, 5 runs (49 atoms, 3×3×3 k-mesh): from 17 s (bands at 54 k-points) to 43 s (bands at 320 k-points) on 16 vCPUs (AMD EPYC), summing to 2.4 min.", "BoltzTraP2, band interpolation and Boltzmann transport (49 atoms, 6 bands, 362 irreducible k-points): 5 s on 4 vCPUs (Intel Xeon).", "Together these used 39 vCPU-minutes."]}}